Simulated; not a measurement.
{"formula": "ZrGe2O6", "space_group": "C2/c", "property": "surface energy and band edges", "of": {"face": "(1 1 0)", "termination": "GeO2, with O at 0.15 Å beneath it as cut"}, "method": {"name": "r²SCAN on a slab, with HSE06 for the band edges that are marked so", "program": "dft", "known_error": "In our tests on ten faces, ionisation energies were on average 0.4 eV off in HSE06 and 0.8 in r²SCAN, and up to 1.1 and 1.7 too low (MgO), and seven faces' affinities 0.3 and 0.4 eV off on average, and up to 0.9 and 1.2; the surface energy is untested."}, "notes": ["The band edges are the crystal's own, and leave out the face's states in the gap.", "The cut breaks 5.3 Ge–O (1.73 Å) bonds per nm², for the two new faces together.", "The slab is bare and stoichiometric. A learned potential (PET-OMat) chose its cut and starting positions, from which r²SCAN relaxed it, with its middle held. A reconstruction may have been missed.", "The remaining notes are on the crystal's structure and ground state.", "The gap in r²SCAN is typically 20 to 30% too narrow, by our tests."], "caution": "Some of these results are doubtful; see the notes after them.", "values": {"surface_energy_J_per_m2": 0.86, "ionisation_energy_eV": 8.3, "electron_affinity_eV": 3.46, "ionisation_energy_hse06_eV": 9.17, "electron_affinity_hse06_eV": 3.11, "gap_at_face_eV": 4.19, "filled_surface_states_above_valence_top_eV": 0.24, "empty_surface_states_below_conduction_bottom_eV": 0.41, "tensile_surface_stress_averaged_over_directions_N_per_m": 1.5, "outer_atoms_move_out_from_slab_middle_A": {"Ge": 0.01, "O": {"least": 0.22, "greatest": 0.49}}}, "structure": {"cell": {"a": 10.239, "b": 9.358, "c": 5.659, "beta": 109.38}, "sites": [["Zr", "4e", 0, 0.1094, 0.25], ["Ge", "8f", 0.2014, 0.4182, 0.2507], ["O", "8f", 0.1159, 0.0618, 0.6303], ["O", "8f", 0.1339, 0.492, 0.9538], ["O", "8f", 0.1455, 0.2426, 0.23]], "relaxed_in": "r²SCAN", "starting_structure": "a calculated one from the Alexandria database", "slab": {"atoms": 54, "thickness_A": 20.2, "surface_cell": {"a": 5.66, "b": 6.94, "gamma": 75.8}}}, "ground_state": {"method": "r²SCAN", "program": "dft", "energy_above_hull_meV_per_atom": 69, "magnetic_order": "none"}, "notes_on_the_results": {"notes": ["Relaxing forms new Ge–O bonds of 1.77 Å in place of severed ones.", "It moves O atoms by up to 1.0 Å, so the values are of a face that has rearranged, and may no longer end as it was cut.", "Another cut of this face gives 0.89 J/m²."]}, "run_times": {"this_property": ["The learned potential PET-OMat, first guess at the structure, which DFT may not use (18 atoms): 12 s on 4 vCPUs (AMD EPYC).", "The learned potential PET-OMat, screening and relaxations of candidate slabs, 4 runs: from 2.2 min (at most 128 atoms, 1 face) to 15 min (at most 128 atoms, 14 faces) on 16 vCPUs, summing to 29 min.", "r²SCAN relaxation in a fixed cell, 8 runs (cell with vacuum): from 16 s (36 atoms, 9 k-points, 6 steps) to 65 s (90 atoms, 9 k-points, 7 steps) on 16 vCPUs (AMD EPYC), summing to 4.3 min.", "r²SCAN single point, 10 runs (cell with vacuum): from 12 s (36 atoms, 12 k-points) to 43 s (90 atoms, 9 k-points) on 16 vCPUs (AMD EPYC), summing to 3.7 min.", "r²SCAN single point, 5 runs: from 14 s (18 atoms, 48 k-points) to 23 s (36 atoms, 6 k-points, cell with vacuum) on 4 vCPUs (AMD EPYC), summing to 92 s.", "r²SCAN single point with band energies, 4 runs (cell with vacuum): from 37 s (54 atoms, 12 k-points, bands at 29 k-points) to 96 s (90 atoms, 12 k-points, bands at 18 k-points) on 16 vCPUs (AMD EPYC), summing to 4.5 min.", "r²SCAN single point with band energies, 2 runs (18 atoms, bands at 1 k-point): 10 s (24 k-points) and 11 s (36 k-points) on 4 vCPUs (AMD EPYC).", "HSE06 single point with band energies (18 atoms, 24 k-points, bands at 1 k-point): 18 s on 16 vCPUs (AMD EPYC).", "HSE06 single point, 4 runs (cell with vacuum): from 4.6 min (36 atoms, 6 k-points) to 17 min (54 atoms, 6 k-points) on 16 vCPUs (AMD EPYC), summing to 37 min.", "Together these used 21 vCPU-hours.", "These runs were for 4 cuts of its faces together."]}}